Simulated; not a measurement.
{"formula": "Rb2PmBiS4", "space_group": "P2/m", "property": "band gap", "method": {"name": "HSE06, without phonons or spin–orbit coupling, but for the values that name the coupling", "program": "Our DFT code (and our DFT code for the ground state's spin–orbit coupling)", "known_error": "In our tests on 56 compounds of Tl, Pb or Bi, HSE06 without spin–orbit coupling missed the measured gap by 0.5 eV on average, and was usually too wide."}, "notes": ["Real 4f levels can lie within the gap, and absorb light below it.", "In our tests on 16 gaps under 4 eV, HSE06 with the coupling was 0.2 eV narrower than measured on average, and it can be 1 eV narrower in an ionic crystal.", "Coordinates of k are in the reciprocal axes of the conventional cell.", "The remaining notes are on the crystal's structure and ground state.", "Pm is calculated as trivalent, with its 4f electrons held in the core, so their moment and levels are left out. Its PAW file is pslibrary's, regenerated with an added f projector that was set by agreement with VASP."], "structure": {"cell": {"a": 7.204, "b": 4.146, "c": 7.987, "beta": 107.36}, "sites": [["Rb", "1a", 0, 0, 0], ["Rb", "1e", 0.5, 0.5, 0], ["Pm", "1f", 0, 0.5, 0.5], ["Bi", "1g", 0.5, 0, 0.5], ["S", "2m", 0.2323, 0, 0.6998], ["S", "2n", 0.2649, 0.5, 0.2985]], "relaxed_in": "r²SCAN+rVV10", "starting_structure": "a calculated one from the Alexandria database"}, "values": {"band_gap_eV": 2.72, "gap_type": "indirect", "valence_top_at": "zone-boundary point k = (0, 0.5, 0.5)", "conduction_bottom_at": "zone-boundary point k = (0, 0, 0.5)", "least_direct_gap_eV": 2.92, "least_direct_gap_at": "zone-boundary point k = (0.5, 0, 0)", "band_gap_with_spin_orbit_eV": 2.22, "least_direct_gap_with_spin_orbit_eV": 2.38}, "ground_state": {"method": "r²SCAN+rVV10", "program": "Our DFT code, and our DFT code for spin–orbit coupling", "energy_above_hull_meV_per_atom": 0, "band_gap_eV": 2.37, "band_gap_with_spin_orbit_eV": 1.87, "magnetic_order_without_4f_moments": "none"}, "notes_on_the_results": {"notes": ["The gap with spin–orbit coupling is HSE06's, less the 0.50 eV that the coupling takes from the gap in r²SCAN+rVV10 on this structure. That is only an estimate. The least direct gap with it is estimated in the same way. HSE06 itself wasn't run with the coupling, which the build that ran it can't add with 4f electrons in the core.", "The remaining notes are on the crystal's structure and ground state.", "The earlier builds can't add it with PAW files that hold 4f electrons in the core. The two runs' gaps are 1.87 eV with the coupling and 2.37 eV without it, and the gap that is given adds that change to the ground state's own."]}, "run_times": {"this_property": ["Our DFT code, HSE06 single point with band energies (8 atoms, 50 k-points, bands at 7 k-points): 1.9 min on 16 vCPUs (Intel Xeon)."]}}